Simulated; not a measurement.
{"material": "amorphous Si₈₂La₁₃Sr₅ oxynitride with 66% N", "family": "silicate glasses and oxynitrides", "design": {"base": "Si", "second": "La", "second_percent": 13, "third": "Sr", "third_percent": 5, "fourth": null, "fourth_percent": 0, "nitrogen": 66}, "nominal_atomic_percent": {"La": 5.38, "N": 38.7, "O": 19.93, "Si": 33.92, "Sr": 2.07}, "method": "One cell of this glass, which learned potentials quenched from the melt and DFT then relaxed. One cell's values scatter about the glass's. Springs kept the hot anions from pairing. So fast a quench leaves more disorder than a real glass has, and the composition may really crystallise or unmix. VASP then calculated the cells in r²SCAN+rVV10 at one k-point, without spin. A cell counts as relaxed if no force is over 0.15 eV/Å. A learned potential proposes how the ions follow a strain or a field, and directions in which it slides are pinned. That can leave one cell's modulus a fifth too high. The moduli are Voigt's averages, an upper bound. Neighbours are counted within 1.32 times the cation's usual distance to its three nearest anions, and their means are over the cations. The mean bond length averages each kind of bond's median. The formation energy is from the elements' crystals and molecules, whose runs had their own cutoff and k-meshes, with no correction. The electrons' responses are plain r²SCAN's. The spectrum is of independent electrons on a finer mesh, with the empty bands raised by HSE06's shift. Tauc's line is fitted where α is 30,000 to 200,000 per cm, and no gap is given where it ends well below the cells' lowest transitions. The index is at 633 nm, from ε∞ in a finite field, with that spectrum's dispersion.", "check_against_measurements": {"summary": "Against measurements on dense films and bulk glasses of oxides and oxynitrides, this method's mean error, and its root-mean-square error in a change, were: density 1% low and 5% (45 cases); Young's modulus 18% low and 21% (29 cases); index 1% high and 3% (34 cases); dielectric constant κ 3% low and 37% (76 cases); Tauc gap 13% low and 23% (31 cases, and 1 with no value). Over amorphous materials of all sorts, they were 1% high and 2% for 50 bond lengths, and 1% high and 13% for 53 coordination numbers. No formation energy or thermal conductivity was compared.", "properties": {"density": {"bar": "met", "least_change_taken_as_resolved": "12%"}, "Young's modulus": {"bar": "missed, with an error in a change of 21% (23% among films), against a bar of 11% and 64% for predicting no change", "least_change_taken_as_resolved": "26%"}, "refractive index": {"bar": "missed, with an error in a change of 4.1% among films, against a bar of 3.5% and 19% for predicting no change", "least_change_taken_as_resolved": "7%"}, "dielectric constant κ": {"bar": "missed, with an error in a change of 37% (45% among films), against a bar of 15% and 90% for predicting no change", "least_change_taken_as_resolved": "45%"}, "Tauc gap": {"bar": "missed, with an error in a change of 23%, against a bar of 9% and 39% for predicting no change", "least_change_taken_as_resolved": "26%"}, "mean bond length": {"bar": "missed, with an error in a change of 2.7% among films, against a bar of 2% and 22% for predicting no change", "least_change_taken_as_resolved": "4%"}, "mean coordination number": {"bar": "missed, with an error in a change of 13% (15% among films), against a bar of 10% and 69% for predicting no change", "least_change_taken_as_resolved": "17%"}}}, "atoms_in_the_cell": {"La": 5, "N": 39, "O": 19, "Si": 34, "Sr": 2}, "density_g_per_cm3": 3.515, "youngs_modulus_gpa": 149.575, "mean_coordination": 4.537, "mean_bond_length_angstrom": 1.962, "formation_energy_ev_per_atom": -1.784, "bulk_modulus_gpa": 111.439, "shear_modulus_gpa": 58.597, "failures": [], "structure_from_the_learned_potential": {"cubic_cell_side_angstrom": 10.817, "positions_angstrom": {"La": [[10.441, 5.024, 2.705], [1.47, 7.672, 7.871], [7.742, 2.495, 9.186], [8.917, 6.648, 6.199], [5.755, 8.637, 7.539]], "N": [[3.959, 8.278, 3.621], [1.214, 9.571, 4.243], [3.881, 2.085, 4.567], [1.607, 1.434, 3.447], [8.447, 8.888, 1.265], [10.311, 5.905, 8.066], [9.817, 1.011, 2.242], [1.989, 7.044, 10.19], [7.952, 0.255, 4.746], [10.461, 1.064, 5.123], [3.377, 3.4, 2.545], [4.26, 10.577, 7.585], [7.048, 10.61, 7.607], [0.945, 0.526, 0.713], [4.816, 4.26, 6.205], [7.394, 5.025, 5.201], [5.524, 8.346, 1.228], [1.836, 0.334, 8.895], [9.872, 7.621, 9.975], [2.806, 2.476, 10.543], [10.39, 5.269, 0.033], [8.952, 2.859, 4.297], [5.996, 1.815, 6.618], [3.277, 2.47, 7.765], [0.765, 3.565, 8.997], [5.059, 6.467, 9.803], [3.245, 4.761, 8.805], [0.175, 7.486, 1.739], [0.316, 6.609, 4.727], [7.948, 5.145, 9.306], [9.273, 10.472, 10.086], [6.084, 2.938, 3.981], [9.428, 8.702, 3.945], [9.67, 2.338, 10.611], [6.689, 9.076, 3.318], [7.154, 8.318, 9.696], [5.66, 1.314, 9.587], [8.717, 1.883, 7.026], [0.9, 3.282, 1.366]], "O": [[3.178, 7.946, 6.424], [10.601, 8.613, 6.441], [8.662, 6.617, 2.695], [1.921, 0.575, 6.228], [7.043, 6.217, 0.683], [6.498, 10.788, 0.915], [5.188, 1.872, 1.568], [3.0, 6.003, 4.643], [1.619, 5.254, 6.775], [5.713, 3.978, 8.692], [5.968, 6.373, 3.028], [6.423, 6.147, 7.418], [3.084, 5.044, 0.619], [5.278, 6.899, 5.459], [1.445, 4.027, 4.392], [10.494, 3.761, 6.404], [3.676, 0.072, 0.349], [7.55, 8.502, 5.857], [7.762, 4.379, 2.513]], "Si": [[9.475, 8.06, 2.333], [1.169, 0.333, 4.783], [7.876, 9.346, 4.509], [8.678, 8.886, 10.34], [2.501, 2.814, 3.893], [7.467, 0.879, 6.368], [2.638, 3.549, 1.053], [4.317, 3.865, 7.786], [0.4, 6.937, 0.13], [2.3, 0.77, 10.449], [9.717, 2.47, 5.831], [5.594, 0.696, 7.988], [1.572, 5.526, 5.148], [4.768, 2.497, 2.99], [9.947, 0.726, 0.355], [9.216, 1.142, 3.864], [5.412, 7.944, 2.929], [7.529, 3.789, 4.061], [3.762, 7.399, 5.008], [6.86, 9.419, 1.649], [3.358, 5.918, 10.076], [5.956, 5.503, 5.933], [0.651, 1.569, 2.053], [7.265, 5.905, 2.214], [9.392, 5.971, 9.524], [10.796, 3.572, 10.613], [2.87, 0.706, 7.583], [2.432, 3.228, 9.06], [6.163, 7.433, 10.758], [5.211, 0.803, 0.295], [0.368, 4.557, 7.645], [6.355, 5.475, 8.938], [5.18, 2.72, 5.459], [0.132, 8.438, 4.805]], "Sr": [[10.295, 10.801, 7.775], [2.333, 9.139, 2.003]]}}, "structure_relaxed_by_dft": {"cubic_cell_side_angstrom": 10.812, "positions_angstrom": {"La": [[10.428, 5.025, 2.699], [1.457, 7.705, 7.895], [7.743, 2.475, 9.189], [8.906, 6.643, 6.189], [5.741, 8.616, 7.52]], "N": [[3.946, 8.273, 3.626], [1.217, 9.555, 4.239], [3.884, 2.089, 4.562], [1.612, 1.423, 3.443], [8.438, 8.892, 1.265], [10.309, 5.914, 8.066], [9.816, 0.994, 2.244], [1.987, 7.047, 10.197], [7.945, 0.25, 4.75], [10.465, 1.064, 5.117], [3.373, 3.402, 2.546], [4.263, 10.555, 7.598], [7.058, 10.599, 7.619], [0.943, 0.531, 0.709], [4.821, 4.254, 6.193], [7.395, 5.029, 5.172], [5.518, 8.348, 1.227], [1.838, 0.34, 8.888], [9.865, 7.626, 9.971], [2.8, 2.477, 10.54], [10.395, 5.272, 0.039], [8.957, 2.861, 4.289], [5.997, 1.8, 6.621], [3.275, 2.466, 7.755], [0.761, 3.57, 8.992], [5.065, 6.48, 9.765], [3.245, 4.756, 8.8], [0.165, 7.486, 1.752], [0.303, 6.593, 4.712], [7.956, 5.124, 9.315], [9.275, 10.472, 10.074], [6.095, 2.918, 3.981], [9.416, 8.697, 3.948], [9.658, 2.344, 10.609], [6.68, 9.068, 3.322], [7.161, 8.312, 9.691], [5.656, 1.321, 9.588], [8.721, 1.882, 7.02], [0.902, 3.28, 1.368]], "O": [[3.159, 7.941, 6.432], [10.588, 8.597, 6.434], [8.644, 6.614, 2.695], [1.933, 0.571, 6.224], [7.016, 6.211, 0.679], [6.491, 10.791, 0.921], [5.18, 1.892, 1.563], [2.993, 5.998, 4.635], [1.627, 5.253, 6.769], [5.715, 3.98, 8.68], [5.952, 6.364, 3.031], [6.461, 6.133, 7.402], [3.095, 5.047, 0.608], [5.262, 6.9, 5.484], [1.435, 4.021, 4.384], [10.494, 3.768, 6.398], [3.674, 0.071, 0.353], [7.539, 8.494, 5.86], [7.75, 4.366, 2.488]], "Si": [[9.458, 8.062, 2.335], [1.175, 0.323, 4.78], [7.869, 9.34, 4.509], [8.675, 8.893, 10.336], [2.498, 2.807, 3.891], [7.472, 0.87, 6.373], [2.639, 3.557, 1.054], [4.312, 3.864, 7.776], [0.397, 6.946, 0.142], [2.298, 0.778, 10.444], [9.719, 2.474, 5.825], [5.595, 0.686, 7.998], [1.563, 5.522, 5.144], [4.767, 2.51, 2.995], [9.943, 0.73, 0.356], [9.214, 1.134, 3.863], [5.398, 7.942, 2.929], [7.531, 3.781, 4.047], [3.747, 7.395, 5.012], [6.854, 9.419, 1.654], [3.358, 5.927, 10.056], [5.959, 5.496, 5.92], [0.657, 1.568, 2.057], [7.25, 5.897, 2.21], [9.391, 5.971, 9.525], [10.791, 3.574, 10.614], [2.882, 0.705, 7.581], [2.429, 3.226, 9.052], [6.155, 7.442, 10.745], [5.207, 0.814, 0.297], [0.37, 4.568, 7.643], [6.371, 5.471, 8.931], [5.185, 2.707, 5.461], [0.129, 8.424, 4.793]], "Sr": [[10.296, 10.791, 7.774], [2.333, 9.13, 1.999]]}}, "run_times": ["melt and quench on the learned potential PET-MAD-S 1.6 (with VASP's single points, to correct its pressure), 6 runs (97 to 104 atoms): 5,416 to 6,244 s each on 4 vCPUs (AMD EPYC).", "r²SCAN+rVV10 relaxation in VASP, 6 runs (97 to 104 atoms): 284 to 1,368 s each on 16 vCPUs (AMD EPYC, Intel Xeon).", "r²SCAN response to a field in VASP, 4 runs (97 to 104 atoms): 1,007 to 2,039 s each on 16 vCPUs (AMD EPYC, Intel Xeon).", "r²SCAN+rVV10 force constants in VASP, 4 runs (97 to 104 atoms): 597 to 833 s each on 16 vCPUs (AMD EPYC).", "r²SCAN+rVV10 elastic constants in VASP, 6 runs (97 to 104 atoms): 666 to 1,112 s each on 16 vCPUs (AMD EPYC, Intel Xeon).", "HSE06 levels in VASP, 4 runs (97 to 104 atoms): 154 to 226 s each on 16 vCPUs (AMD EPYC).", "r²SCAN optical spectrum in VASP, 4 runs (97 to 104 atoms): 567 to 1,106 s each on 16 vCPUs (AMD EPYC, Intel Xeon)."]}